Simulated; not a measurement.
{"formula": "Zn2CoPoO6", "space_group": "C2/c", "property": "relaxed structure and formation energy", "method": {"name": "r²SCAN+U (U = 2.3 eV on Co)", "program": "our DFT code", "known_error": "On oxides and halides with a U in our tests, it missed measured formation enthalpies by 0.03 eV per atom and volumes by 1% on average."}, "notes": ["DFT took every step of the relaxation. No distortion of lower symmetry was looked for, except any that an order of spins or orbitals brings, so the crystal may be unstable against one.", "The values with spin–orbit coupling rest on a further run, with no atom moved and the spins started along c. All the others leave it out. In our tests on six compounds, our DFT code and VASP differed by 0.01 eV per atom on average in the coupling's effect on the formation energy.", "The hull is built from a list of measured and predicted phases of these elements, in the same method. Most of those were relaxed by a learned potential and then loosely by DFT, which in a few left the potential's cell as it was.", "The energies of the metals with a U, and of O₂, F₂ and Cl₂, each have a shift that is fitted to measured formation enthalpies.", "The density takes Po's mass number as 209.", "A label such as O1 counts that element's sites, in the structure's order.", "Our list of phases has no other structure of this formula, so none was compared.", "Nearly all the compounds of Po from which the hull is built are copies of like elements' compounds, so a missing competing phase is likelier than usual.", "Polonium has no stable isotope, so this crystal is radioactive.", "Its two gaps alone don't show whether spin–orbit coupling has inverted the bands.", "Without spin–orbit coupling, the gap in r²SCAN+U of a compound of Pb, Bi or Po can be far wider than the real one, as it is in PbTe and Bi₂Te₃.", "r²SCAN+U can choose the wrong magnetic order, or give one to a crystal that really has none."], "caution": "Some of these results are doubtful; see the notes after them.", "values": {"formation_energy_eV_per_atom": -1.294, "energy_above_hull_meV_per_atom": 79, "band_gap_eV": 0.07, "gap_is_direct": false, "least_direct_gap_eV": 0.14, "density_g_per_cm3": 6.77, "volume_Å3_per_atom": 12.13, "magnetic_order": "ferromagnetic", "kind_of_order_is_decided_in_this_method": false, "net_moment_μB_per_formula_unit": 3.0, "formation_energy_with_spin_orbit_eV_per_atom": -1.222, "band_gap_with_spin_orbit_eV": 0.09, "dimensions_of_bonding": 3, "is_polar": false, "nearest_neighbours_Å": {"Zn–O": 1.93, "Po–O": 2.04, "Co–O": 2.05}, "neighbours": {"Zn": "4 O (1 at 1.93 and 3 at 1.96 Å) [ZnO₄ tetrahedron, angles 104 to 117°]", "Co": "6 O (2 at 2.05, 2 at 2.12 and 2 at 2.14 Å) [CoO₆ octahedron, angles 80 to 98°]", "Po": "6 O (2 at 2.04, 2 at 2.05 and 2 at 2.11 Å) [PoO₆ octahedron, angles 81 to 97°]", "O1": "1 Zn at 1.93 Å, 1 Po at 2.04 Å and 1 Co at 2.05 Å", "O2": "1 Zn at 1.96 Å, 1 Po at 2.11 Å and 2 Co at 2.12 and 2.14 Å", "O3": "2 Zn at 1.96 Å and 1 Po at 2.05 Å"}, "shortest_distances_of_other_pairs_Å": {"Co–Co": 3.16, "Co–Po": 3.17, "Zn–Zn": 3.24, "Zn–Co": 3.45, "Zn–Po": 3.48}, "lowest_mixture_of_other_formulas": [{"formula": "ZnCo2O4", "space_group": "Fd-3m", "share_of_atoms": 0.35, "formation_energy_eV_per_atom": -1.439, "structure_is_from": "the Materials Project"}, {"formula": "ZnO", "space_group": "P6_3mc", "share_of_atoms": 0.3, "formation_energy_eV_per_atom": -1.71, "structure_is_from": "the Materials Project"}, {"formula": "PoO2", "space_group": "Pbca", "share_of_atoms": 0.3, "formation_energy_eV_per_atom": -1.189, "structure_is_by_analogy": true}, {"formula": "O2", "share_of_atoms": 0.05}], "energy_above_that_mixture_meV_per_atom": 79}, "structure": {"cell": {"a": 9.838, "b": 9.198, "c": 5.434, "beta": 99.18}, "sites": [["Zn", "8f", 0.1905, 0.0958, 0.3074], ["Co", "4e", 0, 0.4123, 0.25], ["Po", "4e", 0, 0.7657, 0.25], ["O", "8f", 0.1085, 0.2536, 0.102], ["O", "8f", 0.1083, 0.4091, 0.6194], ["O", "8f", 0.1322, 0.0863, 0.6357]], "relaxed_in": "r²SCAN+U (U = 2.3 eV on Co)", "before_relaxation": {"source": "a guess, made by putting other elements into another crystal's structure, with its cell estimated from like compounds, by learned potentials and a fit to DFT's volumes", "space_group": "C2/c", "cell": {"a": 10.292, "b": 8.967, "c": 5.314, "beta": 99.75}, "sites": [["Zn", "8f", 0.1861, 0.0973, 0.301], ["Co", "4e", 0, 0.4135, 0.25], ["Po", "4e", 0, 0.7613, 0.25], ["O", "8f", 0.1035, 0.2542, 0.0827], ["O", "8f", 0.1092, 0.4039, 0.6306], ["O", "8f", 0.1263, 0.0948, 0.6417]]}}, "notes_on_the_results": {"notes": ["Through its 4 O, Zn shares corners with 2 Zn (Zn–O–Zn 111°), 3 Co and 4 Po. Through its 6 O, Co shares edges with 2 Co and 3 Po, and corners with 6 Zn. Through its 6 O, Po shares edges with 3 Co, and corners with 8 Zn.", "The formation energy is relative to hcp Zn, Co's fitted energy, simple cubic Po and O₂'s fitted energy.", "The PoO₂ in the mixture lies 73 meV per atom below a measured form, which is in space group Fm-3m (COD 1534201).", "The relaxed crystal is itself among the listed phases, one built by analogy with a form of Zn₂CoTeO₆.", "The magnetic order is undecided, since the lowest states are too close to rank with confidence.", "Occupations of the d shells' natural orbitals, out of 1 for each spin, with U = 2.3 eV on Co: Co, majority 1.00 × 2, 0.99 × 3 and minority 0.98, 0.96, 0.14, 0.12, 0.03.", "The electrons with a U may settle in several states, and this is the lowest that a search found in this cell.", "The band gap is indirect, from the zone-boundary point k = (1, 0, 0) to Γ. Both edges of the gap belong to the minority spin. The least direct gap within one spin lies at Γ. Here k is in the reciprocal axes of the conventional cell."]}, "run_times": {"relaxation_and_ground_state": ["Our DFT code, r²SCAN+U single point, 5 runs (20 atoms, spin-polarised): from 24 s (24 k-points, light settings) to 2.5 min (48 k-points) on 4 vCPUs (Intel Xeon), summing to 6.2 min.", "Our DFT code, r²SCAN+U single point, 16 runs: from 20 s (20 atoms, 120 k-points, light settings) to 11 min (20 atoms, 180 k-points, spin-polarised) on 16 vCPUs, summing to 27 min.", "Our DFT code, r²SCAN+U single point, 2 runs (20 atoms, 405 k-points, spin-polarised): 5.6 to 9.9 min each on 32 vCPUs (Intel Xeon).", "Our DFT code, r²SCAN+U search for the lowest filling of the orbitals, 3 runs (20 atoms, 12 k-points, spin-polarised, light settings): 2.1 to 5.7 min each on 4 vCPUs (Intel Xeon), summing to 12 min.", "Our DFT code, r²SCAN+U relaxation, with its SCF unconverged, 3 runs (20 atoms, spin-polarised): from 3.5 min (80 k-points, 1 step) to 9.0 min (180 k-points, 2 steps) on 16 vCPUs (Intel Xeon), summing to 18 min.", "Our DFT code, r²SCAN+U relaxation, 3 runs (20 atoms): from 2.7 min (180 k-points, spin-polarised, 2 steps) to 34 min (80 k-points, spin-polarised, 14 steps) on 16 vCPUs (Intel Xeon), summing to 42 min.", "Our DFT code, r²SCAN+U relaxation, 2 runs (20 atoms, 180 k-points, spin-polarised): 4.1 min (2 steps) and 25 min (13 steps) on 32 vCPUs (Intel Xeon).", "Our DFT code, r²SCAN+U single point, with its SCF unconverged, 2 runs (20 atoms, 405 k-points, spin-polarised): 7.4 to 17 min each on 16 vCPUs (Intel Xeon).", "Our DFT code, r²SCAN+U single point with band energies, 3 runs (20 atoms, spin-polarised): from 84 s (120 k-points, bands at 16 k-points) to 6.0 min (405 k-points, bands at 304 k-points) on 16 vCPUs (Intel Xeon), summing to 10 min.", "Our DFT code, r²SCAN+U+SOC single point with band energies, 2 runs (20 atoms, 120 k-points): 7.3 min (bands at 16 k-points) and 14 min (with a search for the band edges over many further k-points) on 16 vCPUs (Intel Xeon).", "Together these used 63 vCPU-hours."]}}